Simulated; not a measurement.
{"formula": "BaZrO3", "space_group": "Pm-3m", "property": "a calculation that gave no result", "of": {"calculation": "a search for hops in a learned potential", "settings": {"ion": "O", "by": "interstitial"}}, "method": {"name": "a search for hops in a learned potential, for the crystal as relaxed in r²SCAN", "program": "UPET 0.3.1, and the DFT code"}, "notes": ["The remaining notes are on the crystal's structure and ground state.", "The gap in r²SCAN is typically 20 to 30% too narrow, by our tests."], "structure": {"cell": {"a": 4.205}, "sites": [["Ba", "1a", 0, 0, 0], ["Zr", "1b", 0.5, 0.5, 0.5], ["O", "3c", 0, 0.5, 0.5]], "relaxed_in": "r²SCAN", "starting_structure": "a measured one from the Crystallography Open Database"}, "ground_state": {"method": "r²SCAN", "program": "dft", "energy_above_hull_meV_per_atom": 0, "magnetic_order": "none"}, "notes_on_the_results": {"notes": ["No barrier is given for interstitial O, since the search in the learned potential failed to reach the saddle of a hop that may decide the barrier, and a second search, in PET-OMat, gave no sound path either. So DFT had no sound path to calculate. The search ran in the learned potential PET-MAD, in a supercell of 80 atoms that repeats every 11.9 Å, with the crystal's lattice held. The interstitial and its saddles were then relaxed again in a cell of 320 atoms (16.8 Å), whose energies are given. The potential has no notion of charge. The interstitial is at (0.00, 0.33, 0.50), with 1 O at 1.45 Å. Energies are counted from the interstitial's lowest form. The lowest hops are one of 3.48 Å along ⟨100⟩, with its saddle at 0.15 eV (1.14 in the smaller cell); one of 0.73 Å along ⟨100⟩, at 0.52 eV; one of 2.51 Å, at 0.95 eV (1.16 in the smaller cell). Of 12 candidate hops, 7 were followed to a saddle, and 4 of those proved to be several hops in a row. As the potential relaxes them, without DFT, the hops that it followed to a saddle cross the crystal along ⟨100⟩ at 0.15 eV, which fails a check and may be far off. That figure doesn't count as a value. Halfway along, and roughly relaxed by the potential in the smaller cell, 2 hops whose saddles weren't reached lie at 0.01 eV and 0.26 eV (though its saddle is probably over 0.82). The search broke down there, so that is no result. One of their bands had its highest image at 1.15 eV when given up, which is no result either. The search was then repeated with PET-OMat as the potential. As the potential relaxes them, without DFT, the hops that it followed to a saddle cross the crystal in all three directions at 0.87 eV, which is at best an upper limit. That figure doesn't count as a value. Halfway along, and roughly relaxed by the potential in the smaller cell, 2 hops whose saddles weren't reached lie at 0.00 eV and 0.21 eV (though its saddle is probably over 0.69). The search broke down there, so that is no result. One of their bands had its highest image at 0.99 eV when given up, which is no result either. Every barrier, place, length and energy here, but the perfect crystal's, comes from structures that the learned potential relaxed and DFT didn't. Fixed settings of the search for hops, unless a run says otherwise: BFGS relaxes the defect's forms to 0.015 eV/Å or for 150 steps, whichever comes first. A band starts with 5 to 9 images between its ends, and has springs of 1 eV/Å² and the improved tangent. FIRE moves it to 0.3 eV/Å or for 25 steps, and then, with its top image climbing and looser limits for the others, to 0.04 eV/Å or for 80 steps. A band that passes a resting place is split there. A top image that hasn't settled is then moved on its own, by BFGS. A hop is given up if its ends relax to other places, if over 0.12 eV/Å is left on its top image, or if an atom jumps over 2.2 Å between images. In a larger cell BFGS relaxes each form and saddle to 0.01 eV/Å or for 110 steps, with a saddle kept from moving along its band. Any band still running 120 minutes into the search is stopped, and so is any relaxation at 180 minutes. Within one search, any second potential only recalculates the energies, with no atom moved, and its figures aren't given here."]}, "run_times": {"this_calculation": ["The learned potential PET-MAD, relaxations and nudged elastic bands for an interstitial's hops (81 atoms, at least 7 paths, minima and saddles relaxed again with 321 atoms): 57 min on 16 vCPUs (Intel Xeon).", "The learned potential PET-OMat, relaxations and nudged elastic bands for an interstitial's hops (81 atoms, at least 8 paths, minima and saddles relaxed again with 321 atoms): 33 min on 16 vCPUs (Intel Xeon).", "Together these used 24 vCPU-hours."]}}